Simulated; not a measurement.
{"material": "amorphous Ga₀.₉Y₀.₁O₁.₅ on 4H-SiC", "family": "amorphous insulators on GaN and silicon carbide", "design": {"channel": "4H-SiC", "host": "Ga", "guest": "Y", "share": 0.1, "nitrogen": 0}, "what": "one periodic stack of amorphous Ga₀.₉Y₀.₁O₁.₅ and 4H-SiC(0001), with two interfaces", "formula": "Ga40Y4C120H24O78Si120", "method": "Quenched from the melt with the learned potential PET-MAD, and partly relaxed in r²SCAN with the channel's inner planes held. The barriers use this stack's line-up, HSE06 edges for the channel, and dielectric-dependent PBE0 edges for the vibrating glass. The channel is two mirrored halves, whose backs are capped with hydrogen and face each other across a gap.", "check_against_measurements": {"summary": "Barriers for holes were compared with 18 photoemission values from three groups, mostly of simple oxides on GaN. A change of insulator within one group's values was 0.63 eV off, against 1.03 eV for predicting no change, but among the metal oxides alone it was hardly better than predicting no change. Barriers for electrons failed the same check (1.6 eV off, no better than no change), and oxynitrides, the interface's own dipole and the other properties are unchecked.", "properties": {"barrier for holes": {"bar": "missed, with an error in a change of 0.63 eV, where 0.5 was allowed and predicting no change gives 1.03", "least_change_taken_as_resolved": "0.65 eV"}}, "failed": {"barrier for electrons": "an error in a change of 1.63 eV, against a bar of 0.50 and 1.60 for predicting no change"}}, "caveats": ["The hybrid's gaps of these glasses can miss those of real films by about 2 eV either way. Silica's is 9.9 eV against a measured 8.9 (Afanas'ev and Stesmans, 2000), and MgO's barriers on GaN are 2.3 eV for holes and 0.1 for electrons, against a measured 1.2 and 2.8 (Supardan and colleagues, 2019)."], "caution": "Some of these results are doubtful; see the notes after them.", "quench_ps": 13.8, "barriers_ev": {"electrons": -0.77, "holes": 2.503}, "r2scan_gap_at_one_k_point_ev": 1.83, "largest_force_left_ev_angstrom": 0.112, "structure_from_learned_potential": {"lattice_angstrom": [[9.228, 5.328, 0.0], [-9.228, 5.328, 0.0], [0.0, 0.0, 44.99]], "sites_fractional": [["Si", 0.9968, 0.5015, 0.6099], ["Si", 0.1647, 0.8364, 0.6083], ["Si", 0.0017, 0.0085, 0.6097], ["Si", 0.1646, 0.3361, 0.6075], ["Si", 0.3324, 0.6705, 0.608], ["Si", 0.3329, 0.1748, 0.6094], ["Si", 0.5008, 0.5042, 0.6087], ["Si", 0.6661, 0.8372, 0.6086], ["Si", 0.4998, 0.0061, 0.6082], ["Si", 0.6622, 0.3342, 0.6109], ["Si", 0.8299, 0.6738, 0.6108], ["Si", 0.8273, 0.1656, 0.6102], ["C", 0.1635, 0.6684, 0.5948], ["C", 0.3321, 0.0051, 0.5953], ["C", 0.1664, 0.1706, 0.5945], ["C", 0.3327, 0.503, 0.5951], ["C", 0.5002, 0.8385, 0.5948], ["C", 0.5003, 0.3371, 0.5951], ["C", 0.6653, 0.671, 0.5948], ["C", 0.8332, 0.0036, 0.5955], ["C", 0.666, 0.1714, 0.5954], ["C", 0.8298, 0.5038, 0.5973], ["C", 0.9984, 0.8382, 0.596], ["C", 0.9953, 0.3336, 0.5956], ["Si", 0.1658, 0.6667, 0.5531], ["Si", 0.3331, 0.001, 0.5533], ["Si", 0.1666, 0.167, 0.5529], ["Si", 0.3334, 0.5005, 0.5531], ["Si", 0.5002, 0.8343, 0.553], ["Si", 0.5003, 0.3338, 0.5533], ["Si", 0.6666, 0.6673, 0.5532], ["Si", 0.8335, 0.0008, 0.5534], ["Si", 0.6668, 0.1678, 0.5533], ["Si", 0.8324, 0.5007, 0.5542], ["Si", 0.9994, 0.834, 0.5536], ["Si", 0.9986, 0.333, 0.5534], ["C", 0.1667, 0.5, 0.5393], ["C", 0.3333, 0.8333, 0.5393], ["C", 0.1667, 1.0, 0.5393], ["C", 0.3333, 0.3333, 0.5393], ["C", 0.5, 0.6667, 0.5393], ["C", 0.5, 0.1667, 0.5393], ["C", 0.6667, 0.5, 0.5393], ["C", 0.8333, 0.8333, 0.5393], ["C", 0.6667, 1.0, 0.5393], ["C", 0.8333, 0.3333, 0.5393], ["C", 0.0, 0.6667, 0.5393], ["C", 0.0, 0.1667, 0.5393], ["Si", 0.1667, 0.5, 0.4972], ["Si", 0.3333, 0.8333, 0.4972], ["Si", 0.1667, 1.0, 0.4972], ["Si", 0.3333, 0.3333, 0.4972], ["Si", 0.5, 0.6667, 0.4972], ["Si", 0.5, 0.1667, 0.4972], ["Si", 0.6667, 0.5, 0.4972], ["Si", 0.8333, 0.8333, 0.4972], ["Si", 0.6667, 1.0, 0.4972], ["Si", 0.8333, 0.3333, 0.4972], ["Si", 0.0, 0.6667, 0.4972], ["Si", 0.0, 0.1667, 0.4972], ["C", 0.1667, 0.6667, 0.4832], ["C", 0.3333, 0.0, 0.4832], ["C", 0.1667, 0.1667, 0.4832], ["C", 0.3333, 0.5, 0.4832], ["C", 0.5, 0.8333, 0.4832], ["C", 0.5, 0.3333, 0.4832], ["C", 0.6667, 0.6667, 0.4832], ["C", 0.8333, 0.0, 0.4832], ["C", 0.6667, 0.1667, 0.4832], ["C", 0.8333, 0.5, 0.4832], ["C", 0.0, 0.8333, 0.4832], ["C", 0.0, 0.3333, 0.4832], ["Si", 0.1667, 0.6667, 0.4412], ["Si", 0.3333, 0.0, 0.4412], ["Si", 0.1667, 0.1667, 0.4412], ["Si", 0.3333, 0.5, 0.4412], ["Si", 0.5, 0.8333, 0.4412], ["Si", 0.5, 0.3333, 0.4412], ["Si", 0.6667, 0.6667, 0.4412], ["Si", 0.8333, 0.0, 0.4412], ["Si", 0.6667, 0.1667, 0.4412], ["Si", 0.8333, 0.5, 0.4412], ["Si", 0.0, 0.8333, 0.4412], ["Si", 0.0, 0.3333, 0.4412], ["C", 1.0, 0.5, 0.4274], ["C", 0.1667, 0.8333, 0.4274], ["C", 0.0, 0.0, 0.4274], ["C", 0.1667, 0.3333, 0.4274], ["C", 0.3333, 0.6667, 0.4274], ["C", 0.3333, 0.1667, 0.4274], ["C", 0.5, 0.5, 0.4274], ["C", 0.6667, 0.8333, 0.4274], ["C", 0.5, 1.0, 0.4274], ["C", 0.6667, 0.3333, 0.4274], ["C", 0.8333, 0.6667, 0.4274], ["C", 0.8333, 0.1667, 0.4274], ["Si", 1.0, 0.5, 0.3853], ["Si", 0.1667, 0.8333, 0.3853], ["Si", 0.0, 0.0, 0.3853], ["Si", 0.1667, 0.3333, 0.3853], ["Si", 0.3333, 0.6667, 0.3853], ["Si", 0.3333, 0.1667, 0.3853], ["Si", 0.5, 0.5, 0.3853], ["Si", 0.6667, 0.8333, 0.3853], ["Si", 0.5, 1.0, 0.3853], ["Si", 0.6667, 0.3333, 0.3853], ["Si", 0.8333, 0.6667, 0.3853], ["Si", 0.8333, 0.1667, 0.3853], ["C", 0.1667, 0.6667, 0.3712], ["C", 0.3333, 0.0, 0.3712], ["C", 0.1667, 0.1667, 0.3712], ["C", 0.3333, 0.5, 0.3712], ["C", 0.5, 0.8333, 0.3712], ["C", 0.5, 0.3333, 0.3712], ["C", 0.6667, 0.6667, 0.3712], ["C", 0.8333, 0.0, 0.3712], ["C", 0.6667, 0.1667, 0.3712], ["C", 0.8333, 0.5, 0.3712], ["C", 0.0, 0.8333, 0.3712], ["C", 0.0, 0.3333, 0.3712], ["H", 0.1667, 0.6667, 0.3475], ["H", 0.3333, 0.0, 0.3475], ["H", 0.1667, 0.1667, 0.3475], ["H", 0.3333, 0.5, 0.3475], ["H", 0.5, 0.8333, 0.3475], ["H", 0.5, 0.3333, 0.3475], ["H", 0.6667, 0.6667, 0.3475], ["H", 0.8333, 0.0, 0.3475], ["H", 0.6667, 0.1667, 0.3475], ["H", 0.8333, 0.5, 0.3475], ["H", 0.0, 0.8333, 0.3475], ["H", 0.0, 0.3333, 0.3475], ["Si", 0.0047, 0.4993, 0.0], ["Si", 0.1676, 0.8337, 0.9992], ["Si", 0.0012, 0.9984, 0.9987], ["Si", 0.1713, 0.333, 0.9999], ["Si", 0.3354, 0.6658, 0.999], ["Si", 0.3385, 0.1697, 0.0001], ["Si", 0.5033, 0.5021, 0.0009], ["Si", 0.6686, 0.8352, 0.0002], ["Si", 0.5027, 0.0022, 0.9993], ["Si", 0.6722, 0.3366, 0.9992], ["Si", 0.8374, 0.6676, 0.9994], ["Si", 0.8355, 0.1673, 0.9996], ["C", 0.17, 0.6673, 0.0132], ["C", 0.3358, 0.0009, 0.0132], ["C", 0.1685, 0.166, 0.0133], ["C", 0.3355, 0.5007, 0.0142], ["C", 0.5007, 0.8337, 0.0133], ["C", 0.5056, 0.3363, 0.014], ["C", 0.6707, 0.669, 0.0136], ["C", 0.8352, 0.0011, 0.0133], ["C", 0.6693, 0.1688, 0.0136], ["C", 0.8377, 0.5017, 0.0135], ["C", 0.0011, 0.8332, 0.014], ["C", 0.0032, 0.3321, 0.0137], ["Si", 0.1674, 0.6668, 0.0555], ["Si", 0.3337, 0.0001, 0.0555], ["Si", 0.1667, 0.1664, 0.0555], ["Si", 0.3334, 0.5001, 0.056], ["Si", 0.4997, 0.8333, 0.0556], ["Si", 0.5011, 0.3338, 0.0559], ["Si", 0.6677, 0.6673, 0.0558], ["Si", 0.8338, 0.0003, 0.0556], ["Si", 0.667, 0.1672, 0.0557], ["Si", 0.8341, 0.5004, 0.0557], ["Si", 0.0, 0.8332, 0.0557], ["Si", 0.0005, 0.3328, 0.0558], ["C", 0.1667, 0.5, 0.0698], ["C", 0.3333, 0.8333, 0.0698], ["C", 0.1667, 1.0, 0.0698], ["C", 0.3333, 0.3333, 0.0698], ["C", 0.5, 0.6667, 0.0698], ["C", 0.5, 0.1667, 0.0698], ["C", 0.6667, 0.5, 0.0698], ["C", 0.8333, 0.8333, 0.0698], ["C", 0.6667, 1.0, 0.0698], ["C", 0.8333, 0.3333, 0.0698], ["C", 0.0, 0.6667, 0.0698], ["C", 0.0, 0.1667, 0.0698], ["Si", 0.1667, 0.5, 0.1119], ["Si", 0.3333, 0.8333, 0.1119], ["Si", 0.1667, 1.0, 0.1119], ["Si", 0.3333, 0.3333, 0.1119], ["Si", 0.5, 0.6667, 0.1119], ["Si", 0.5, 0.1667, 0.1119], ["Si", 0.6667, 0.5, 0.1119], ["Si", 0.8333, 0.8333, 0.1119], ["Si", 0.6667, 1.0, 0.1119], ["Si", 0.8333, 0.3333, 0.1119], ["Si", 0.0, 0.6667, 0.1119], ["Si", 0.0, 0.1667, 0.1119], ["C", 0.1667, 0.6667, 0.1259], ["C", 0.3333, 0.0, 0.1259], ["C", 0.1667, 0.1667, 0.1259], ["C", 0.3333, 0.5, 0.1259], ["C", 0.5, 0.8333, 0.1259], ["C", 0.5, 0.3333, 0.1259], ["C", 0.6667, 0.6667, 0.1259], ["C", 0.8333, 0.0, 0.1259], ["C", 0.6667, 0.1667, 0.1259], ["C", 0.8333, 0.5, 0.1259], ["C", 0.0, 0.8333, 0.1259], ["C", 0.0, 0.3333, 0.1259], ["Si", 0.1667, 0.6667, 0.1679], ["Si", 0.3333, 0.0, 0.1679], ["Si", 0.1667, 0.1667, 0.1679], ["Si", 0.3333, 0.5, 0.1679], ["Si", 0.5, 0.8333, 0.1679], ["Si", 0.5, 0.3333, 0.1679], ["Si", 0.6667, 0.6667, 0.1679], ["Si", 0.8333, 0.0, 0.1679], ["Si", 0.6667, 0.1667, 0.1679], ["Si", 0.8333, 0.5, 0.1679], ["Si", 0.0, 0.8333, 0.1679], ["Si", 0.0, 0.3333, 0.1679], ["C", 1.0, 0.5, 0.1818], ["C", 0.1667, 0.8333, 0.1818], ["C", 0.0, 0.0, 0.1818], ["C", 0.1667, 0.3333, 0.1818], ["C", 0.3333, 0.6667, 0.1818], ["C", 0.3333, 0.1667, 0.1818], ["C", 0.5, 0.5, 0.1818], ["C", 0.6667, 0.8333, 0.1818], ["C", 0.5, 1.0, 0.1818], ["C", 0.6667, 0.3333, 0.1818], ["C", 0.8333, 0.6667, 0.1818], ["C", 0.8333, 0.1667, 0.1818], ["Si", 1.0, 0.5, 0.2239], ["Si", 0.1667, 0.8333, 0.2239], ["Si", 0.0, 0.0, 0.2239], ["Si", 0.1667, 0.3333, 0.2239], ["Si", 0.3333, 0.6667, 0.2239], ["Si", 0.3333, 0.1667, 0.2239], ["Si", 0.5, 0.5, 0.2239], ["Si", 0.6667, 0.8333, 0.2239], ["Si", 0.5, 1.0, 0.2239], ["Si", 0.6667, 0.3333, 0.2239], ["Si", 0.8333, 0.6667, 0.2239], ["Si", 0.8333, 0.1667, 0.2239], ["C", 0.1667, 0.6667, 0.2379], ["C", 0.3333, 0.0, 0.2379], ["C", 0.1667, 0.1667, 0.2379], ["C", 0.3333, 0.5, 0.2379], ["C", 0.5, 0.8333, 0.2379], ["C", 0.5, 0.3333, 0.2379], ["C", 0.6667, 0.6667, 0.2379], ["C", 0.8333, 0.0, 0.2379], ["C", 0.6667, 0.1667, 0.2379], ["C", 0.8333, 0.5, 0.2379], ["C", 0.0, 0.8333, 0.2379], ["C", 0.0, 0.3333, 0.2379], ["H", 0.1667, 0.6667, 0.2617], ["H", 0.3333, 0.0, 0.2617], ["H", 0.1667, 0.1667, 0.2617], ["H", 0.3333, 0.5, 0.2617], ["H", 0.5, 0.8333, 0.2617], ["H", 0.5, 0.3333, 0.2617], ["H", 0.6667, 0.6667, 0.2617], ["H", 0.8333, 0.0, 0.2617], ["H", 0.6667, 0.1667, 0.2617], ["H", 0.8333, 0.5, 0.2617], ["H", 0.0, 0.8333, 0.2617], ["H", 0.0, 0.3333, 0.2617], ["O", 0.1712, 0.839, 0.645], ["Ga", 0.3369, 0.8372, 0.6603], ["O", 0.3688, 0.8049, 0.8532], ["O", 0.6748, 0.9842, 0.8575], ["O", 0.912, 0.3785, 0.8034], ["O", 0.3266, 0.9081, 0.908], ["O", 0.8974, 0.9667, 0.7614], ["O", 0.0126, 0.6981, 0.7084], ["O", 0.6326, 0.0164, 0.6969], ["O", 0.8292, 0.4715, 0.9133], ["O", 0.197, 0.5431, 0.695], ["O", 0.6388, 0.4787, 0.8134], ["O", 0.9205, 0.132, 0.8172], ["Ga", 0.8412, 0.978, 0.8454], ["Y", 0.8028, 0.5325, 0.7264], ["Ga", 0.0093, 0.8378, 0.9445], ["O", 0.9943, 0.2404, 0.6923], ["O", 0.6727, 0.8386, 0.6454], ["Ga", 0.908, 0.1255, 0.7769], ["O", 0.3555, 0.5139, 0.7455], ["O", 0.1861, 0.3405, 0.9628], ["Ga", 0.6961, 0.5071, 0.9349], ["O", 0.2234, 0.5956, 0.7974], ["O", 0.64, 0.3142, 0.6477], ["Ga", 0.4032, 0.6684, 0.7711], ["Ga", 0.166, 0.6727, 0.718], ["Ga", 0.4819, 0.318, 0.7869], ["Y", 0.9835, 0.8351, 0.7812], ["O", 0.8259, 0.6955, 0.6469], ["O", 0.3561, 0.5018, 0.9171], ["O", 0.4049, 0.3596, 0.8559], ["Ga", 0.9846, 0.311, 0.8352], ["Ga", 0.6895, 0.1546, 0.8743], ["O", 0.4279, 0.1471, 0.8082], ["Ga", 0.5164, 0.8098, 0.8733], ["O", 0.6613, 0.3524, 0.766], ["O", 0.9371, 0.6108, 0.7817], ["Ga", 0.9415, 0.2942, 0.7264], ["O", 0.7941, 0.1664, 0.7529], ["Ga", 0.6471, 0.6723, 0.6708], ["O", 0.3542, 0.1866, 0.9643], ["Ga", 0.3319, 0.4524, 0.8299], ["O", 0.8267, 0.1649, 0.9627], ["Ga", 0.6463, 0.1994, 0.742], ["O", 0.5565, 0.8345, 0.9134], ["O", 0.479, 0.19, 0.6971], ["Ga", 0.4956, 0.4891, 0.8893], ["Ga", 0.3636, 0.5326, 0.704], ["O", 0.1925, 0.8377, 0.8064], ["Ga", 0.3275, 0.9817, 0.7826], ["O", 0.7605, 0.3029, 0.7086], ["Ga", 0.7848, 0.4508, 0.7991], ["Y", 0.0091, 0.8513, 0.6778], ["O", 0.0089, 0.4865, 0.7388], ["Ga", 0.2564, 0.3281, 0.7595], ["O", 0.1581, 0.8313, 0.9634], ["O", 0.3337, 0.6804, 0.6438], ["O", 0.8578, 0.3228, 0.8617], ["O", 0.5274, 0.1693, 0.8723], ["Ga", 0.1853, 0.4943, 0.9402], ["O", 0.0109, 0.4835, 0.9638], ["O", 0.1679, 0.4368, 0.8456], ["O", 0.3156, 0.3315, 0.7985], ["Ga", 0.1015, 0.0526, 0.8897], ["Ga", 0.4971, 0.3538, 0.6738], ["O", 0.7831, 0.6957, 0.7512], ["Ga", 0.1792, 0.1958, 0.6701], ["O", 0.1594, 0.3322, 0.6442], ["O", 0.6602, 0.8374, 0.9633], ["O", 0.2071, 0.0128, 0.8593], ["O", 0.4947, 0.0069, 0.6451], ["O", 0.1632, 0.0591, 0.698], ["Ga", 0.3877, 0.1707, 0.8494], ["O", 0.6996, 0.1553, 0.9157], ["O", 0.2516, 0.1732, 0.9121], ["Ga", 0.6387, 0.6535, 0.825], ["O", 0.6897, 0.3489, 0.9623], ["Ga", 0.1855, 0.847, 0.8821], ["O", 0.0134, 0.0283, 0.6463], ["O", 0.0395, 0.4123, 0.9124], ["O", 0.0315, 0.8583, 0.9042], ["O", 0.3061, 0.7454, 0.7483], ["Ga", 0.0687, 0.4064, 0.6685], ["Ga", 0.5255, 0.6718, 0.9376], ["Ga", 0.9675, 0.4934, 0.8857], ["O", 0.9632, 0.0802, 0.8745], ["O", 0.3369, 0.6529, 0.9619], ["O", 0.4733, 0.6213, 0.8054], ["O", 0.9946, 0.9848, 0.9627], ["Ga", 0.4787, 0.8834, 0.7244], ["O", 0.8025, 0.1487, 0.6469], ["Ga", 0.7428, 0.832, 0.7374], ["O", 0.8169, 0.8185, 0.8232], ["Ga", 0.3375, 0.3256, 0.9393], ["O", 0.522, 0.7029, 0.6959], ["O", 0.8414, 0.6676, 0.962], ["Ga", 0.6558, 0.9931, 0.9409], ["Ga", 0.3145, 0.0975, 0.7238], ["O", 0.3202, 0.8546, 0.6993], ["O", 0.0751, 0.6603, 0.8625], ["O", 0.4691, 0.0388, 0.749], ["Ga", 0.7693, 0.9958, 0.6734], ["O", 0.5152, 0.5103, 0.6449], ["O", 0.1924, 0.9705, 0.7552], ["Ga", 0.8516, 0.3346, 0.9388], ["O", 0.5064, 0.5073, 0.9644], ["O", 0.3799, 0.2604, 0.7493], ["Ga", 0.6255, 0.1707, 0.6759], ["O", 0.5124, 0.0097, 0.9627], ["Y", 0.4435, 0.1179, 0.924], ["Ga", 0.216, 0.7049, 0.8299], ["O", 0.5163, 0.3615, 0.9167], ["O", 0.5776, 0.8284, 0.752], ["O", 0.3315, 0.3553, 0.6914], ["O", 0.5395, 0.6467, 0.8609], ["O", 0.6478, 0.5206, 0.6935], ["O", 0.0681, 0.279, 0.7581], ["O", 0.8122, 0.874, 0.6968], ["Ga", 0.0529, 0.5227, 0.7782], ["O", 0.993, 0.4913, 0.646], ["O", 0.3328, 0.1987, 0.6454], ["O", 0.6533, 0.6341, 0.9139]]}, "structure_after_r2scan": {"lattice_angstrom": [[9.228, 5.328, 0.0], [-9.228, 5.328, 0.0], [0.0, 0.0, 44.99]], "sites_fractional": [["Si", 0.9962, 0.4982, 0.6103], ["Si", 0.164, 0.8336, 0.6083], ["Si", 0.0007, 0.0052, 0.6098], ["Si", 0.1639, 0.333, 0.6078], ["Si", 0.3316, 0.6676, 0.6083], ["Si", 0.3324, 0.1717, 0.6091], ["Si", 0.5, 0.5016, 0.6089], ["Si", 0.6651, 0.8344, 0.609], ["Si", 0.4986, 0.003, 0.6083], ["Si", 0.6612, 0.3313, 0.6109], ["Si", 0.829, 0.6705, 0.6107], ["Si", 0.8257, 0.1625, 0.6103], ["C", 0.1627, 0.6656, 0.5951], ["C", 0.3313, 0.0024, 0.5954], ["C", 0.1654, 0.1679, 0.5946], ["C", 0.3319, 0.5004, 0.5954], ["C", 0.4995, 0.8358, 0.595], ["C", 0.4997, 0.335, 0.5952], ["C", 0.6645, 0.6686, 0.595], ["C", 0.8322, 0.0008, 0.5958], ["C", 0.6649, 0.1687, 0.5955], ["C", 0.8295, 0.5011, 0.5976], ["C", 0.9978, 0.8355, 0.5961], ["C", 0.9947, 0.3309, 0.5958], ["Si", 0.1655, 0.6661, 0.5532], ["Si", 0.333, 0.0006, 0.5532], ["Si", 0.1664, 0.1665, 0.553], ["Si", 0.3333, 0.5001, 0.5532], ["Si", 0.5001, 0.8338, 0.5531], ["Si", 0.5003, 0.3336, 0.5533], ["Si", 0.6664, 0.6669, 0.5532], ["Si", 0.8334, 0.0003, 0.5535], ["Si", 0.6666, 0.1673, 0.5533], ["Si", 0.8323, 0.5002, 0.5542], ["Si", 0.9994, 0.8336, 0.5536], ["Si", 0.9985, 0.3325, 0.5535], ["C", 0.1667, 0.5, 0.5393], ["C", 0.3333, 0.8333, 0.5393], ["C", 0.1667, 1.0, 0.5393], ["C", 0.3333, 0.3333, 0.5393], ["C", 0.5, 0.6667, 0.5393], ["C", 0.5, 0.1667, 0.5393], ["C", 0.6667, 0.5, 0.5393], ["C", 0.8333, 0.8333, 0.5393], ["C", 0.6667, 1.0, 0.5393], ["C", 0.8333, 0.3333, 0.5393], ["C", 0.0, 0.6667, 0.5393], ["C", 0.0, 0.1667, 0.5393], ["Si", 0.1667, 0.5, 0.4972], ["Si", 0.3333, 0.8333, 0.4972], ["Si", 0.1667, 1.0, 0.4972], ["Si", 0.3333, 0.3333, 0.4972], ["Si", 0.5, 0.6667, 0.4972], ["Si", 0.5, 0.1667, 0.4972], ["Si", 0.6667, 0.5, 0.4972], ["Si", 0.8333, 0.8333, 0.4972], ["Si", 0.6667, 1.0, 0.4972], ["Si", 0.8333, 0.3333, 0.4972], ["Si", 0.0, 0.6667, 0.4972], ["Si", 0.0, 0.1667, 0.4972], ["C", 0.1667, 0.6667, 0.4832], ["C", 0.3333, 0.0, 0.4832], ["C", 0.1667, 0.1667, 0.4832], ["C", 0.3333, 0.5, 0.4832], ["C", 0.5, 0.8333, 0.4832], ["C", 0.5, 0.3333, 0.4832], ["C", 0.6667, 0.6667, 0.4832], ["C", 0.8333, 0.0, 0.4832], ["C", 0.6667, 0.1667, 0.4832], ["C", 0.8333, 0.5, 0.4832], ["C", 0.0, 0.8333, 0.4832], ["C", 0.0, 0.3333, 0.4832], ["Si", 0.1667, 0.6667, 0.4412], ["Si", 0.3333, 0.0, 0.4412], ["Si", 0.1667, 0.1667, 0.4412], ["Si", 0.3333, 0.5, 0.4412], ["Si", 0.5, 0.8333, 0.4412], ["Si", 0.5, 0.3333, 0.4412], ["Si", 0.6667, 0.6667, 0.4412], ["Si", 0.8333, 0.0, 0.4412], ["Si", 0.6667, 0.1667, 0.4412], ["Si", 0.8333, 0.5, 0.4412], ["Si", 0.0, 0.8333, 0.4412], ["Si", 0.0, 0.3333, 0.4412], ["C", 1.0, 0.5, 0.4274], ["C", 0.1667, 0.8333, 0.4274], ["C", 0.0, 0.0, 0.4274], ["C", 0.1667, 0.3333, 0.4274], ["C", 0.3333, 0.6667, 0.4274], ["C", 0.3333, 0.1667, 0.4274], ["C", 0.5, 0.5, 0.4274], ["C", 0.6667, 0.8333, 0.4274], ["C", 0.5, 1.0, 0.4274], ["C", 0.6667, 0.3333, 0.4274], ["C", 0.8333, 0.6667, 0.4274], ["C", 0.8333, 0.1667, 0.4274], ["Si", 1.0, 0.5, 0.3853], ["Si", 0.1667, 0.8333, 0.3853], ["Si", 0.0, 0.0, 0.3853], ["Si", 0.1667, 0.3333, 0.3853], ["Si", 0.3333, 0.6667, 0.3853], ["Si", 0.3333, 0.1667, 0.3853], ["Si", 0.5, 0.5, 0.3853], ["Si", 0.6667, 0.8333, 0.3853], ["Si", 0.5, 1.0, 0.3853], ["Si", 0.6667, 0.3333, 0.3853], ["Si", 0.8333, 0.6667, 0.3853], ["Si", 0.8333, 0.1667, 0.3853], ["C", 0.1667, 0.6667, 0.3712], ["C", 0.3333, 0.0, 0.3712], ["C", 0.1667, 0.1667, 0.3712], ["C", 0.3333, 0.5, 0.3712], ["C", 0.5, 0.8333, 0.3712], ["C", 0.5, 0.3333, 0.3712], ["C", 0.6667, 0.6667, 0.3712], ["C", 0.8333, 0.0, 0.3712], ["C", 0.6667, 0.1667, 0.3712], ["C", 0.8333, 0.5, 0.3712], ["C", 0.0, 0.8333, 0.3712], ["C", 0.0, 0.3333, 0.3712], ["H", 0.1667, 0.6667, 0.3475], ["H", 0.3333, 0.0, 0.3475], ["H", 0.1667, 0.1667, 0.3475], ["H", 0.3333, 0.5, 0.3475], ["H", 0.5, 0.8333, 0.3475], ["H", 0.5, 0.3333, 0.3475], ["H", 0.6667, 0.6667, 0.3475], ["H", 0.8333, 0.0, 0.3475], ["H", 0.6667, 0.1667, 0.3475], ["H", 0.8333, 0.5, 0.3475], ["H", 0.0, 0.8333, 0.3475], ["H", 0.0, 0.3333, 0.3475], ["Si", 0.0036, 0.497, 0.0001], ["Si", 0.1665, 0.8313, 0.9992], ["Si", 0.0, 0.9959, 0.9988], ["Si", 0.17, 0.3302, 0.0002], ["Si", 0.3344, 0.6631, 0.999], ["Si", 0.3373, 0.1669, 0.0003], ["Si", 0.5021, 0.4994, 0.001], ["Si", 0.6674, 0.8324, 0.0003], ["Si", 0.5015, 0.9995, 0.9994], ["Si", 0.671, 0.334, 0.9995], ["Si", 0.8358, 0.6648, 0.9997], ["Si", 0.8342, 0.1647, 0.9998], ["C", 0.1693, 0.6653, 0.0131], ["C", 0.3348, 0.9984, 0.0132], ["C", 0.1676, 0.1635, 0.0133], ["C", 0.3346, 0.4983, 0.0142], ["C", 0.4998, 0.8314, 0.0133], ["C", 0.5043, 0.3338, 0.014], ["C", 0.6695, 0.6667, 0.0136], ["C", 0.8344, 0.9988, 0.0133], ["C", 0.6681, 0.1664, 0.0136], ["C", 0.8369, 0.4994, 0.0136], ["C", 0.0003, 0.831, 0.014], ["C", 0.0022, 0.3298, 0.0137], ["Si", 0.1672, 0.6665, 0.0555], ["Si", 0.3335, 0.9996, 0.0555], ["Si", 0.1664, 0.1659, 0.0556], ["Si", 0.3333, 0.4997, 0.056], ["Si", 0.4994, 0.8328, 0.0556], ["Si", 0.501, 0.3334, 0.0559], ["Si", 0.6674, 0.6669, 0.0558], ["Si", 0.8336, 0.9999, 0.0556], ["Si", 0.6667, 0.1668, 0.0557], ["Si", 0.8341, 0.5001, 0.0557], ["Si", 0.9998, 0.8328, 0.0557], ["Si", 0.0003, 0.3324, 0.0558], ["C", 0.1667, 0.5, 0.0698], ["C", 0.3333, 0.8333, 0.0698], ["C", 0.1667, 1.0, 0.0698], ["C", 0.3333, 0.3333, 0.0698], ["C", 0.5, 0.6667, 0.0698], ["C", 0.5, 0.1667, 0.0698], ["C", 0.6667, 0.5, 0.0698], ["C", 0.8333, 0.8333, 0.0698], ["C", 0.6667, 1.0, 0.0698], ["C", 0.8333, 0.3333, 0.0698], ["C", 0.0, 0.6667, 0.0698], ["C", 0.0, 0.1667, 0.0698], ["Si", 0.1667, 0.5, 0.1119], ["Si", 0.3333, 0.8333, 0.1119], ["Si", 0.1667, 1.0, 0.1119], ["Si", 0.3333, 0.3333, 0.1119], ["Si", 0.5, 0.6667, 0.1119], ["Si", 0.5, 0.1667, 0.1119], ["Si", 0.6667, 0.5, 0.1119], ["Si", 0.8333, 0.8333, 0.1119], ["Si", 0.6667, 1.0, 0.1119], ["Si", 0.8333, 0.3333, 0.1119], ["Si", 0.0, 0.6667, 0.1119], ["Si", 0.0, 0.1667, 0.1119], ["C", 0.1667, 0.6667, 0.1259], ["C", 0.3333, 0.0, 0.1259], ["C", 0.1667, 0.1667, 0.1259], ["C", 0.3333, 0.5, 0.1259], ["C", 0.5, 0.8333, 0.1259], ["C", 0.5, 0.3333, 0.1259], ["C", 0.6667, 0.6667, 0.1259], ["C", 0.8333, 0.0, 0.1259], ["C", 0.6667, 0.1667, 0.1259], ["C", 0.8333, 0.5, 0.1259], ["C", 0.0, 0.8333, 0.1259], ["C", 0.0, 0.3333, 0.1259], ["Si", 0.1667, 0.6667, 0.1679], ["Si", 0.3333, 0.0, 0.1679], ["Si", 0.1667, 0.1667, 0.1679], ["Si", 0.3333, 0.5, 0.1679], ["Si", 0.5, 0.8333, 0.1679], ["Si", 0.5, 0.3333, 0.1679], ["Si", 0.6667, 0.6667, 0.1679], ["Si", 0.8333, 0.0, 0.1679], ["Si", 0.6667, 0.1667, 0.1679], ["Si", 0.8333, 0.5, 0.1679], ["Si", 0.0, 0.8333, 0.1679], ["Si", 0.0, 0.3333, 0.1679], ["C", 1.0, 0.5, 0.1818], ["C", 0.1667, 0.8333, 0.1818], ["C", 0.0, 0.0, 0.1818], ["C", 0.1667, 0.3333, 0.1818], ["C", 0.3333, 0.6667, 0.1818], ["C", 0.3333, 0.1667, 0.1818], ["C", 0.5, 0.5, 0.1818], ["C", 0.6667, 0.8333, 0.1818], ["C", 0.5, 1.0, 0.1818], ["C", 0.6667, 0.3333, 0.1818], ["C", 0.8333, 0.6667, 0.1818], ["C", 0.8333, 0.1667, 0.1818], ["Si", 1.0, 0.5, 0.2239], ["Si", 0.1667, 0.8333, 0.2239], ["Si", 0.0, 0.0, 0.2239], ["Si", 0.1667, 0.3333, 0.2239], ["Si", 0.3333, 0.6667, 0.2239], ["Si", 0.3333, 0.1667, 0.2239], ["Si", 0.5, 0.5, 0.2239], ["Si", 0.6667, 0.8333, 0.2239], ["Si", 0.5, 1.0, 0.2239], ["Si", 0.6667, 0.3333, 0.2239], ["Si", 0.8333, 0.6667, 0.2239], ["Si", 0.8333, 0.1667, 0.2239], ["C", 0.1667, 0.6667, 0.2379], ["C", 0.3333, 0.0, 0.2379], ["C", 0.1667, 0.1667, 0.2379], ["C", 0.3333, 0.5, 0.2379], ["C", 0.5, 0.8333, 0.2379], ["C", 0.5, 0.3333, 0.2379], ["C", 0.6667, 0.6667, 0.2379], ["C", 0.8333, 0.0, 0.2379], ["C", 0.6667, 0.1667, 0.2379], ["C", 0.8333, 0.5, 0.2379], ["C", 0.0, 0.8333, 0.2379], ["C", 0.0, 0.3333, 0.2379], ["H", 0.1667, 0.6667, 0.2617], ["H", 0.3333, 0.0, 0.2617], ["H", 0.1667, 0.1667, 0.2617], ["H", 0.3333, 0.5, 0.2617], ["H", 0.5, 0.8333, 0.2617], ["H", 0.5, 0.3333, 0.2617], ["H", 0.6667, 0.6667, 0.2617], ["H", 0.8333, 0.0, 0.2617], ["H", 0.6667, 0.1667, 0.2617], ["H", 0.8333, 0.5, 0.2617], ["H", 0.0, 0.8333, 0.2617], ["H", 0.0, 0.3333, 0.2617], ["O", 0.1701, 0.8348, 0.6452], ["Ga", 0.3356, 0.8326, 0.6602], ["O", 0.3674, 0.791, 0.8525], ["O", 0.6703, 0.9738, 0.8577], ["O", 0.9089, 0.3709, 0.804], ["O", 0.321, 0.898, 0.9071], ["O", 0.8872, 0.9511, 0.7616], ["O", 0.0102, 0.6899, 0.7091], ["O", 0.63, 0.0069, 0.6971], ["O", 0.8256, 0.4634, 0.9133], ["O", 0.1921, 0.5288, 0.695], ["O", 0.6345, 0.4669, 0.8133], ["O", 0.9145, 0.1206, 0.8169], ["Ga", 0.8354, 0.9667, 0.8451], ["Y", 0.8001, 0.5216, 0.7263], ["Ga", 0.0046, 0.8322, 0.9451], ["O", 0.9856, 0.2256, 0.6923], ["O", 0.6721, 0.8348, 0.646], ["Ga", 0.9003, 0.1115, 0.7767], ["O", 0.3491, 0.4995, 0.7456], ["O", 0.1834, 0.3351, 0.963], ["Ga", 0.6926, 0.4991, 0.9354], ["O", 0.2183, 0.5839, 0.7974], ["O", 0.6376, 0.3085, 0.6478], ["Ga", 0.3968, 0.6539, 0.7712], ["Ga", 0.1616, 0.6596, 0.7175], ["Ga", 0.476, 0.3048, 0.787], ["Y", 0.9774, 0.8232, 0.7808], ["O", 0.8251, 0.6907, 0.647], ["O", 0.3517, 0.4923, 0.9171], ["O", 0.4, 0.3475, 0.8561], ["Ga", 0.9789, 0.299, 0.8353], ["Ga", 0.6841, 0.1437, 0.8745], ["O", 0.4229, 0.1344, 0.8084], ["Ga", 0.5131, 0.7987, 0.8735], ["O", 0.6551, 0.3377, 0.7661], ["O", 0.9312, 0.5992, 0.781], ["Ga", 0.9355, 0.2812, 0.7265], ["O", 0.788, 0.1566, 0.7534], ["Ga", 0.6464, 0.6673, 0.6709], ["O", 0.3517, 0.1809, 0.9643], ["Ga", 0.3265, 0.4377, 0.8298], ["O", 0.8248, 0.1607, 0.9628], ["Ga", 0.6397, 0.1867, 0.7412], ["O", 0.5513, 0.8254, 0.9135], ["O", 0.4798, 0.1824, 0.6975], ["Ga", 0.4911, 0.4783, 0.8897], ["Ga", 0.3595, 0.5202, 0.7041], ["O", 0.1876, 0.8245, 0.8063], ["Ga", 0.3221, 0.9698, 0.7828], ["O", 0.7583, 0.2925, 0.7085], ["Ga", 0.7793, 0.439, 0.7985], ["Y", 0.007, 0.8417, 0.6776], ["O", 0.0049, 0.4734, 0.7389], ["Ga", 0.2503, 0.3135, 0.7593], ["O", 0.1554, 0.8282, 0.9634], ["O", 0.3334, 0.6763, 0.6442], ["O", 0.854, 0.3107, 0.8622], ["O", 0.5224, 0.1587, 0.8723], ["Ga", 0.1823, 0.4881, 0.9406], ["O", 0.0097, 0.4799, 0.9638], ["O", 0.1631, 0.423, 0.8454], ["O", 0.3077, 0.3157, 0.7985], ["Ga", 0.0961, 0.0442, 0.8897], ["Ga", 0.4979, 0.3471, 0.6733], ["O", 0.775, 0.6811, 0.7512], ["Ga", 0.18, 0.1859, 0.6696], ["O", 0.1577, 0.3244, 0.6446], ["O", 0.6577, 0.832, 0.9633], ["O", 0.2005, 0.0031, 0.8594], ["O", 0.4929, 0.0024, 0.6454], ["O", 0.1625, 0.0495, 0.6978], ["Ga", 0.3825, 0.1587, 0.8496], ["O", 0.6942, 0.1463, 0.9158], ["O", 0.2451, 0.1632, 0.9124], ["Ga", 0.6329, 0.6404, 0.8251], ["O", 0.6888, 0.3457, 0.9626], ["Ga", 0.1757, 0.8363, 0.8824], ["O", 0.0121, 0.0216, 0.6468], ["O", 0.0357, 0.4033, 0.9128], ["O", 0.0251, 0.8501, 0.9045], ["O", 0.3008, 0.7306, 0.748], ["Ga", 0.0621, 0.3931, 0.6684], ["Ga", 0.522, 0.6642, 0.9381], ["Ga", 0.9626, 0.4818, 0.8859], ["O", 0.9581, 0.0704, 0.874], ["O", 0.3351, 0.6476, 0.9619], ["O", 0.467, 0.6052, 0.8053], ["O", 0.9921, 0.9807, 0.9628], ["Ga", 0.4746, 0.8698, 0.7243], ["O", 0.7992, 0.1442, 0.6472], ["Ga", 0.7337, 0.8161, 0.7371], ["O", 0.8102, 0.8065, 0.8233], ["Ga", 0.3321, 0.3166, 0.9395], ["O", 0.5191, 0.6918, 0.6971], ["O", 0.8383, 0.6626, 0.9622], ["Ga", 0.6529, 0.9861, 0.9411], ["Ga", 0.3122, 0.0861, 0.7238], ["O", 0.3169, 0.843, 0.6994], ["O", 0.0717, 0.6489, 0.8628], ["O", 0.4638, 0.0251, 0.7489], ["Ga", 0.7725, 0.9929, 0.6738], ["O", 0.5142, 0.5059, 0.6453], ["O", 0.1882, 0.9611, 0.7555], ["Ga", 0.8491, 0.3289, 0.9394], ["O", 0.5052, 0.5024, 0.9644], ["O", 0.3755, 0.2481, 0.7494], ["Ga", 0.6241, 0.1618, 0.6754], ["O", 0.5102, 0.0042, 0.9628], ["Y", 0.437, 0.1065, 0.9245], ["Ga", 0.2121, 0.693, 0.8301], ["O", 0.5118, 0.3513, 0.917], ["O", 0.5715, 0.8155, 0.7527], ["O", 0.3304, 0.3444, 0.6915], ["O", 0.5352, 0.6348, 0.861], ["O", 0.6474, 0.5137, 0.6935], ["O", 0.0615, 0.262, 0.7576], ["O", 0.8083, 0.8641, 0.697], ["Ga", 0.0483, 0.5126, 0.7782], ["O", 0.9912, 0.4845, 0.6465], ["O", 0.3334, 0.1927, 0.6454], ["O", 0.6487, 0.625, 0.9141]]}, "definitions": "The barrier for holes is the channel's valence edge less the insulator's, and that for electrons is the insulator's conduction edge less the channel's. By our own rule, the glass's valence edge passes over one filled level for every 20 anions, which in oxides usually puts it 0.2 to 0.7 eV under the highest, and with nitrogen can put it further. Its conduction edge passes over up to as many empty levels that are spread over fewer than ten atoms.", "notes_on_the_results": {"known_limit": "Against 12 measured cases on GaN and SiC, ten of this method's conduction edges were within about 0.8 eV, as often high as low. MgO's was about 3 eV too low, and that of an oxide of Al and Ti 1.5 eV too high. So a change in the barrier for electrons between insulators was no better than predicting none. "}, "run_times": ["r²SCAN and HSE06 on the channel's crystal (8 atoms): 8 s on 16 vCPUs (Intel Xeon).", "melt, quench and vibrations of the glass with PET-MAD, 6 runs (120 atoms): 2,027 to 2,249 s each on 4 vCPUs (AMD EPYC).", "r²SCAN relaxation of the glass in the DFT code, 6 runs (120 atoms): 120 to 262 s each on 16 vCPUs (AMD EPYC).", "levels of the glass in the DFT code, once with HSE06 and twice with dielectric-dependent PBE0, 6 runs (120 atoms): 415 to 576 s each on 16 vCPUs (AMD EPYC, Intel Xeon).", "melt and quench of the insulator on the channel with PET-MAD, 10 runs (290 atoms): 598 to 3,081 s each on 16 vCPUs (AMD EPYC, Intel Xeon).", "r²SCAN relaxation of the stack in the DFT code, 10 runs (386 atoms): 175 to 486 s each on 16 vCPUs (AMD EPYC, Intel Xeon)."]}